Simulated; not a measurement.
{"formula": "Cs3SbS4", "space_group": "Pnma", "property": "electric field gradients and quadrupole couplings", "method": {"name": "r²SCAN+rVV10", "program": "dft", "known_error": "In our tests on 74 crystals, 83 quadrupole couplings of various elements lay typically 10% from the measured ones, and within 25% four times in five, though small ones can be far off."}, "notes": ["The gradients are for atoms at rest. Vzz is the tensor's principal value of largest size. A coupling is the size of eQVzz/h, for the isotope's tabulated quadrupole moment Q (Stone, IAEA, INDC(NDS)-0833, 2021). A site's number counts its element's sites in the structure's order.", "Spin–orbit coupling is left out, which can move the gradients at and beside Sb. In our tests it moved some heavy elements' by next to nothing, and Bi's in Bi₂Se₃ by over half.", "The remaining notes are on the crystal's structure and ground state.", "The gap in r²SCAN+rVV10 is typically 20 to 30% too narrow, by our tests."], "caution": "Some of these results are doubtful; see the notes after them.", "values": {"sites": {"Cs1": {"Vzz_1e21_V_per_m2": 6.22, "asymmetry": 0.88, "isotope": "133Cs", "quadrupole_coupling_size_MHz": 0.516, "highest_NQR_line_MHz": 0.101}, "Cs2": {"Vzz_1e21_V_per_m2": 6.53, "asymmetry": 0.28, "isotope": "133Cs", "quadrupole_coupling_size_MHz": 0.542, "highest_NQR_line_MHz": 0.115}, "Sb": {"Vzz_1e21_V_per_m2": -2.15, "asymmetry": 0.77, "Vzz_axis": "along b", "isotope": "121Sb", "quadrupole_coupling_size_MHz": 28.2, "highest_NQR_line_MHz": 7.75}, "S1": {"Vzz_1e21_V_per_m2": 18.6, "asymmetry": 0.0, "isotope": "33S", "quadrupole_coupling_size_MHz": 31.2, "highest_NQR_line_MHz": 15.6}, "S2": {"Vzz_1e21_V_per_m2": 19.1, "asymmetry": 0.01, "isotope": "33S", "quadrupole_coupling_size_MHz": 32.1, "highest_NQR_line_MHz": 16.0}, "S3": {"Vzz_1e21_V_per_m2": 19.2, "asymmetry": 0.06, "isotope": "33S", "quadrupole_coupling_size_MHz": 32.2, "highest_NQR_line_MHz": 16.1}}}, "structure": {"cell": {"a": 9.886, "b": 11.59, "c": 9.983}, "sites": [["Cs", "4c", 0.1503, 0.25, 0.0889], ["Cs", "8d", 0.0461, 0.5403, 0.2973], ["Sb", "4c", 0.2253, 0.25, 0.5208], ["S", "4c", 0.0081, 0.25, 0.4247], ["S", "4c", 0.2026, 0.25, 0.7541], ["S", "8d", 0.1606, 0.5823, 0.9572]], "relaxed_in": "r²SCAN+rVV10", "starting_structure": "a measured one from the Crystallography Open Database"}, "ground_state": {"method": "r²SCAN+rVV10", "program": "dft", "energy_above_hull_meV_per_atom": 0, "magnetic_order": "none"}, "notes_on_the_results": {"notes": ["By Löwdin's projections, Sb's p orbital along the axis of Vzz holds 0.83 electrons, and the two across it 0.83 each on average. These counts move charge from anions to cations, so they compare only between sites with like neighbours, and to about 0.03 electron. In our tests an imbalance of under 0.2 electron followed the gradient poorly.", "Where the asymmetry is near 1, Vzz's sign and axis say little.", "The remaining notes are on the crystal's structure and ground state.", "Learned potentials relaxed some other structures of this formula and put them higher, and DFT didn't calculate them, so one may still be lower."]}, "run_times": {"this_property": ["r²SCAN+rVV10 single point with electric field gradients (32 atoms, 36 k-points): 21 s on 16 vCPUs (AMD EPYC).", "r²SCAN+rVV10 single point (32 atoms, 36 k-points): 32 s on 16 vCPUs (AMD EPYC).", "Together these used 14 vCPU-minutes."]}}